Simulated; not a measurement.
{"material": "amorphous Ti₀.₈Tb₀.₂O₁.₃₈N₀.₃₅ on 4H-SiC", "family": "amorphous insulators on GaN and silicon carbide", "design": {"channel": "4H-SiC", "host": "Ti", "guest": "Tb", "share": 0.2, "nitrogen": 0.2}, "what": "one cell of amorphous Ti₀.₈Tb₀.₂O₁.₃₈N₀.₃₅", "formula": "Tb8Ti32N14O55", "method": "Quenched from the melt with the learned potential PET-MAD, which also gave the vibrations, and relaxed with its cell in r²SCAN (our DFT code). The gap with vibrations is from one snapshot, so its difference from the gap at rest is noisy. A gap is at Γ. It passes over one filled level for every 20 anions, and up to as many empty ones that are spread over fewer than ten atoms. The optical permittivity is from r²SCAN in VASP.", "check_against_measurements": {"summary": "Barriers for holes were compared with 18 photoemission values from three groups, mostly of simple oxides on GaN. A change of insulator within one group's values was 0.63 eV off, against 1.03 eV for predicting no change, but among the metal oxides alone it was hardly better than predicting no change. Barriers for electrons failed the same check (1.6 eV off, no better than no change), and oxynitrides, the interface's own dipole and the other properties are unchecked.", "properties": {"barrier for holes": {"bar": "missed, with an error in a change of 0.63 eV, where 0.5 was allowed and predicting no change gives 1.03", "least_change_taken_as_resolved": "0.65 eV"}}, "failed": {"barrier for electrons": "an error in a change of 1.63 eV, against a bar of 0.50 and 1.60 for predicting no change"}}, "known_limit": "Against 12 measured cases on GaN and SiC, ten of this method's conduction edges were within about 0.8 eV, as often high as low. MgO's was about 3 eV too low, and that of an oxide of Al and Ti 1.5 eV too high. So a change in the barrier for electrons between insulators was no better than predicting none. Where our DFT code holds a lanthanide's 4f shell in the core, it uses pslibrary's PAW files with an added f projector. That projector was set by agreement with VASP, so a repeat in VASP isn't wholly independent.", "caveats": ["The learned potential treated Tb as Y. DFT has Tb with its 4f shell in the core, so the edges leave out any 4f levels.", "By our own rule, a cell is partly crystallised if its cations' strongest Bragg peak is over half a perfect crystal's. Glassy ones have 0.15 to 0.4 of it, and some lie between.", "The hybrid's gaps of these glasses can miss those of real films by about 2 eV either way. Silica's is 9.9 eV against a measured 8.9 (Afanas'ev and Stesmans, 2000), and MgO's barriers on GaN are 2.3 eV for holes and 0.1 for electrons, against a measured 1.2 and 2.8 (Supardan and colleagues, 2019)."], "quench_ps": 13.8, "partly_crystallised": false, "gap_ev": {"r2scan": 2.606, "hse06": 3.557, "dielectric_dependent_pbe0": 3.686, "dielectric_dependent_pbe0_with_vibrations": 3.503}, "cations": {"Tb": {"anions_around": 7.625, "median_bond_angstrom": 2.362}, "Ti": {"anions_around": 5.281, "median_bond_angstrom": 1.942}}, "largest_force_left_ev_angstrom": 0.043, "structure_from_learned_potential": {"lattice_angstrom": [[11.062, 0.0, 0.0], [0.0, 11.062, 0.0], [0.0, 0.0, 11.062]], "sites_fractional": [["O", 0.3135, 0.9867, 0.8484], ["O", 0.7482, 0.9003, 0.2265], ["O", 0.036, 0.5939, 0.6929], ["O", 0.2921, 0.7166, 0.9187], ["N", 0.5215, 0.8889, 0.3718], ["O", 0.0188, 0.3582, 0.6284], ["Ti", 0.0928, 0.9777, 0.1322], ["Ti", 0.3431, 0.8712, 0.9724], ["Ti", 0.665, 0.5206, 0.429], ["O", 0.4131, 0.9159, 0.1255], ["Ti", 0.1937, 0.1238, 0.8405], ["O", 0.9357, 0.7398, 0.5057], ["N", 0.7933, 0.1779, 0.9347], ["Ti", 0.6051, 0.2915, 0.298], ["Ti", 0.655, 0.2401, 0.0425], ["O", 0.027, 0.679, 0.9318], ["Ti", 0.4854, 0.005, 0.7813], ["Ti", 0.3907, 0.6019, 0.5853], ["N", 0.6601, 0.9775, 0.7891], ["O", 0.4739, 0.2829, 0.5882], ["Tb", 0.9107, 0.3403, 0.4617], ["Ti", 0.7915, 0.7733, 0.1395], ["Ti", 0.8838, 0.0118, 0.2988], ["O", 0.9641, 0.836, 0.0879], ["N", 0.1334, 0.0474, 0.9879], ["N", 0.6869, 0.3454, 0.7271], ["Ti", 0.5267, 0.8192, 0.2062], ["O", 0.0212, 0.9383, 0.3183], ["O", 0.0452, 0.5186, 0.429], ["N", 0.2962, 0.2528, 0.8932], ["Tb", 0.1333, 0.0861, 0.429], ["O", 0.8018, 0.956, 0.4415], ["O", 0.0406, 0.1886, 0.8237], ["O", 0.8266, 0.1888, 0.6104], ["Ti", 0.1326, 0.3895, 0.2558], ["O", 0.5311, 0.5558, 0.5141], ["Tb", 0.2767, 0.8341, 0.3074], ["N", 0.1186, 0.4402, 0.8662], ["O", 0.2197, 0.3048, 0.1377], ["Tb", 0.5282, 0.5213, 0.1085], ["N", 0.2727, 0.4749, 0.5359], ["O", 0.6416, 0.4021, 0.9816], ["O", 0.2705, 0.5696, 0.7382], ["Ti", 0.4131, 0.2975, 0.7542], ["Ti", 0.9662, 0.1296, 0.9687], ["Ti", 0.6831, 0.836, 0.4294], ["Tb", 0.7974, 0.9863, 0.6387], ["O", 0.4241, 0.7015, 0.225], ["O", 0.1702, 0.0632, 0.6648], ["O", 0.5433, 0.1398, 0.3296], ["Ti", 0.9191, 0.8215, 0.8987], ["N", 0.737, 0.2528, 0.1909], ["Ti", 0.1478, 0.6701, 0.8058], ["Ti", 0.9943, 0.4769, 0.9676], ["O", 0.9007, 0.6613, 0.2112], ["O", 0.1769, 0.2837, 0.3849], ["O", 0.6054, 0.0762, 0.0299], ["O", 0.5002, 0.1687, 0.7997], ["O", 0.1886, 0.8198, 0.1187], ["O", 0.675, 0.8214, 0.5875], ["O", 0.4867, 0.8594, 0.9007], ["O", 0.4598, 0.6912, 0.7147], ["Ti", 0.2544, 0.9274, 0.6406], ["Tb", 0.8815, 0.2986, 0.7718], ["O", 0.6401, 0.7056, 0.1346], ["O", 0.9752, 0.3082, 0.029], ["O", 0.5097, 0.2949, 0.1403], ["O", 0.2149, 0.9142, 0.482], ["O", 0.6187, 0.4785, 0.278], ["Ti", 0.3386, 0.3113, 0.4842], ["O", 0.6224, 0.0829, 0.5544], ["Tb", 0.3641, 0.1802, 0.2293], ["Ti", 0.1996, 0.58, 0.4152], ["O", 0.1656, 0.8088, 0.7308], ["O", 0.4752, 0.4506, 0.7805], ["Ti", 0.2419, 0.3794, 0.9842], ["O", 0.1112, 0.7047, 0.3078], ["O", 0.3394, 0.129, 0.4414], ["O", 0.2157, 0.0351, 0.2442], ["O", 0.7338, 0.5967, 0.7194], ["Ti", 0.7274, 0.0162, 0.9363], ["O", 0.763, 0.8209, 0.9689], ["N", 0.424, 0.9651, 0.6296], ["Ti", 0.8848, 0.6529, 0.6505], ["N", 0.9657, 0.3787, 0.2665], ["Ti", 0.6686, 0.4718, 0.826], ["O", 0.3132, 0.6981, 0.4758], ["O", 0.7299, 0.6839, 0.3744], ["O", 0.0898, 0.5335, 0.1061], ["O", 0.8527, 0.4716, 0.8803], ["O", 0.9099, 0.9858, 0.8812], ["Ti", 0.9043, 0.2521, 0.1815], ["Ti", 0.9224, 0.6359, 0.3877], ["Ti", 0.4124, 0.6008, 0.8534], ["Ti", 0.0661, 0.6991, 0.143], ["O", 0.8327, 0.5317, 0.4976], ["Tb", 0.6432, 0.7641, 0.786], ["N", 0.6927, 0.3419, 0.4497], ["O", 0.5647, 0.6169, 0.9167], ["O", 0.3618, 0.494, 0.9928], ["O", 0.2514, 0.5079, 0.2847], ["O", 0.933, 0.1584, 0.3646], ["Ti", 0.4867, 0.0341, 0.4731], ["Ti", 0.6575, 0.2511, 0.5889], ["O", 0.4244, 0.3398, 0.3545], ["N", 0.8702, 0.7921, 0.743], ["Ti", 0.1563, 0.4283, 0.6789], ["N", 0.9439, 0.0801, 0.1373], ["O", 0.2578, 0.2933, 0.672]]}, "structure_after_r2scan": {"lattice_angstrom": [[10.941, -0.037, -0.013], [-0.037, 11.323, 0.043], [-0.013, 0.043, 10.981]], "sites_fractional": [["O", 0.3151, 0.9872, 0.8555], ["O", 0.7438, 0.8928, 0.2283], ["O", 0.0355, 0.5945, 0.7], ["O", 0.2962, 0.7153, 0.9175], ["N", 0.5244, 0.891, 0.3745], ["O", 0.0187, 0.3668, 0.6261], ["Ti", 0.0927, 0.9789, 0.1325], ["Ti", 0.3451, 0.8673, 0.9748], ["Ti", 0.6622, 0.515, 0.4296], ["O", 0.4201, 0.907, 0.1282], ["Ti", 0.195, 0.1236, 0.8394], ["O", 0.9395, 0.7293, 0.5034], ["N", 0.7876, 0.1766, 0.9324], ["Ti", 0.6008, 0.2901, 0.2983], ["Ti", 0.6454, 0.2381, 0.0382], ["O", 0.0393, 0.7014, 0.9346], ["Ti", 0.4853, 0.0085, 0.7864], ["Ti", 0.3879, 0.5997, 0.5856], ["N", 0.6589, 0.9765, 0.7919], ["O", 0.4734, 0.2853, 0.5901], ["Tb", 0.908, 0.3346, 0.4611], ["Ti", 0.7942, 0.7732, 0.1375], ["Ti", 0.8824, 0.0051, 0.2992], ["O", 0.9649, 0.8403, 0.0912], ["N", 0.1304, 0.0521, 0.9875], ["N", 0.6888, 0.3526, 0.724], ["Ti", 0.5363, 0.8163, 0.2086], ["O", 0.0232, 0.9384, 0.3197], ["O", 0.0478, 0.5168, 0.4039], ["N", 0.3005, 0.2491, 0.8943], ["Tb", 0.135, 0.0848, 0.4317], ["O", 0.8045, 0.9513, 0.4452], ["O", 0.0424, 0.1877, 0.8213], ["O", 0.8276, 0.1938, 0.6132], ["Ti", 0.1247, 0.3963, 0.2579], ["O", 0.5281, 0.5487, 0.5155], ["Tb", 0.2866, 0.8383, 0.3032], ["N", 0.1136, 0.4309, 0.8729], ["O", 0.2086, 0.3122, 0.1357], ["Tb", 0.5281, 0.5223, 0.109], ["N", 0.2672, 0.4759, 0.534], ["O", 0.6365, 0.3986, 0.9795], ["O", 0.2678, 0.5696, 0.7404], ["Ti", 0.4172, 0.2977, 0.7566], ["Ti", 0.9646, 0.1288, 0.9663], ["Ti", 0.6837, 0.8327, 0.4357], ["Tb", 0.7984, 0.9925, 0.6446], ["O", 0.4318, 0.7003, 0.2297], ["O", 0.1702, 0.0625, 0.6621], ["O", 0.5375, 0.141, 0.3299], ["Ti", 0.9248, 0.833, 0.8971], ["N", 0.7296, 0.2463, 0.1876], ["Ti", 0.1494, 0.6775, 0.8052], ["Ti", 0.99, 0.457, 0.9824], ["O", 0.904, 0.6663, 0.2135], ["O", 0.1748, 0.283, 0.3798], ["O", 0.5958, 0.0776, 0.025], ["O", 0.5069, 0.1705, 0.7965], ["O", 0.1929, 0.8301, 0.1084], ["O", 0.6738, 0.8234, 0.5939], ["O", 0.4889, 0.8574, 0.9015], ["O", 0.4616, 0.6866, 0.7143], ["Ti", 0.2573, 0.9299, 0.6393], ["Tb", 0.8864, 0.3045, 0.7741], ["O", 0.6446, 0.702, 0.1312], ["O", 0.97, 0.2945, 0.0285], ["O", 0.5039, 0.297, 0.1408], ["O", 0.2236, 0.9163, 0.4794], ["O", 0.6239, 0.4736, 0.2766], ["Ti", 0.3345, 0.3134, 0.489], ["O", 0.624, 0.0852, 0.5554], ["Tb", 0.3515, 0.1932, 0.235], ["Ti", 0.2048, 0.5828, 0.4021], ["O", 0.1688, 0.8112, 0.727], ["O", 0.474, 0.4503, 0.7807], ["Ti", 0.2447, 0.3753, 0.9814], ["O", 0.1307, 0.7078, 0.2941], ["O", 0.3372, 0.1345, 0.446], ["O", 0.2164, 0.0379, 0.2428], ["O", 0.7377, 0.5991, 0.7225], ["Ti", 0.7238, 0.0181, 0.9398], ["O", 0.767, 0.8253, 0.9684], ["N", 0.4262, 0.9705, 0.6331], ["Ti", 0.8863, 0.6569, 0.6557], ["N", 0.9576, 0.3711, 0.26], ["Ti", 0.6678, 0.4727, 0.8272], ["O", 0.3168, 0.6958, 0.4731], ["O", 0.7228, 0.6806, 0.3812], ["O", 0.0796, 0.5384, 0.1079], ["O", 0.8511, 0.4709, 0.8913], ["O", 0.9062, 0.9925, 0.8702], ["Ti", 0.8976, 0.2397, 0.1863], ["Ti", 0.9143, 0.628, 0.3873], ["Ti", 0.4109, 0.5982, 0.8536], ["Ti", 0.0699, 0.7047, 0.1338], ["O", 0.8324, 0.5222, 0.4924], ["Tb", 0.6429, 0.7651, 0.7907], ["N", 0.6894, 0.3378, 0.4501], ["O", 0.5655, 0.6141, 0.918], ["O", 0.3593, 0.4941, 0.9928], ["O", 0.2599, 0.5046, 0.2791], ["O", 0.9287, 0.1538, 0.3593], ["Ti", 0.4901, 0.0377, 0.4701], ["Ti", 0.6559, 0.2521, 0.5924], ["O", 0.4248, 0.3408, 0.3587], ["N", 0.8762, 0.7953, 0.743], ["Ti", 0.1587, 0.4318, 0.6802], ["N", 0.9353, 0.0707, 0.1337], ["O", 0.2582, 0.2979, 0.6726]]}, "run_times": ["r²SCAN and HSE06 on the channel's crystal in our DFT code (8 atoms): 8 s on 16 vCPUs (Intel Xeon).", "melt, quench and vibrations of the glass with PET-MAD, 6 runs (109 atoms): 2,028 to 2,793 s each on 4 vCPUs (AMD EPYC).", "r²SCAN relaxation of the glass in our DFT code, 6 runs (109 atoms): 340 to 1,293 s each on 16 vCPUs (Intel Xeon).", "levels of the glass in our DFT code, once with HSE06 and twice with dielectric-dependent PBE0, 6 runs (109 atoms): 410 to 664 s each on 16 vCPUs (Intel Xeon).", "melt and quench of the insulator on the channel with PET-MAD, 10 runs (277 atoms): 1,027 to 2,147 s each on 16 vCPUs (AMD EPYC).", "r²SCAN relaxation of the stack in our DFT code, 10 runs (373 atoms): 274 to 727 s each on 16 vCPUs (Intel Xeon)."]}